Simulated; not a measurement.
{"formula": "ZrNb3Ga2C2", "space_group": "P3m1", "property": "vacancy", "of": {"defect": "Ga vacancy", "site": ["Ga", "1a", 0, 0, 0.6574], "charge": 0}, "method": {"name": "r²SCAN supercell, relaxed in a fixed cell", "program": "dft", "known_error": "In 25 pure metals the vacancy's energy was 0.3 eV from the measured one on average and up to 1.1 eV off; no alloy or metallic compound was checked, and of magnetic compounds only two oxides, whose O vacancies were 0.3 and 0.9 eV too high."}, "notes": ["It is in a supercell of 72 atoms that repeats every 9.5 Å.", "In the compound the chemical potential of Ga is at most its element's, and wherever it is lower, the vacancy costs less by as much.", "An element's sites are numbered in the order in which the structure lists them."], "structure": {"cell": {"a": 3.178, "c": 13.716}, "sites": [["Zr", "1a", 0, 0, 0], ["Nb", "1a", 0, 0, 0.3253], ["Nb", "1b", "1/3", "2/3", 0.5009], ["Nb", "1b", "1/3", "2/3", 0.8147], ["Ga", "1a", 0, 0, 0.6574], ["Ga", "1b", "1/3", "2/3", 0.1676], ["C", "1c", "2/3", "1/3", 0.4127], ["C", "1c", "2/3", "1/3", 0.9027]], "relaxed_in": "r²SCAN", "starting_structure": "a calculated one from the Open Quantum Materials Database"}, "values": {"formation_energy_with_its_atom_put_in_its_element_eV": 2.54, "the_same_with_no_atom_moved_eV": 2.67, "element_as": "α-Ga (space group Cmce)", "change_of_net_moment_muB": 0.0}, "ground_state": {"method": "r²SCAN", "program": "dft", "energy_above_hull_meV_per_atom": 26, "magnetic_order": "none"}, "notes_on_the_results": {"notes": ["Of the sites that DFT relaxed, the cheapest is Ga1.", "Relaxing moves the nearest atoms: 6 Nb by under 0.01 Å; 6 Ga by 0.09 Å inwards.", "A learned potential (PET-OMat) gave DFT its first guesses, and found no other low minimum by pushing the atoms around this vacancy. Also relaxed: Ga2, 0.25 eV higher (its largest move is Ga's 0.06 Å). That comparison is only on the relaxation's coarser k-points."]}, "run_times": {"this_property": ["The learned potential PET-OMat, relaxations of a supercell with a vacancy (71 atoms, 2 defect positions): 50 s on 16 vCPUs (AMD EPYC).", "r²SCAN relaxation in a fixed cell, 4 runs (18 k-points): from 21 s (71 atoms, 5 steps) to 2.9 min (71 atoms, spin-polarised, 4 steps) on 16 vCPUs, summing to 5.0 min.", "r²SCAN single point, 8 runs: from 34 s (71 atoms, 18 k-points) to 3.3 min (71 atoms, 144 k-points) on 16 vCPUs (Intel Xeon), summing to 13 min.", "r²SCAN single point (8 atoms, 162 k-points): 9 s on 4 vCPUs (Intel Xeon).", "Together these used 5.0 vCPU-hours.", "Its runs, timed or not, include those on the perfect crystal, but not any shared ones behind its element's energy."]}}